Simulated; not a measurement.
{"formula": "Ni(O2)Cl", "space_group": "P-1", "property": "Bader charges", "method": {"name": "r²SCAN+U+rVV10 (U = 2.4 eV on Ni), with Bader's analysis of the density", "program": "our DFT code", "known_error": "In our tests on over 100 crystals, our DFT code's and VASP's mean charges of an element differed by 0.01 e in the median, and by about 0.3 e at most, in perchlorates, where our DFT code's match a calculation with all the electrons."}, "notes": ["Sites are numbered by element in the order of the structure's list, and are given only where an element's atoms differ by 0.05 e or more.", "A Bader charge is not an oxidation state: in a salt it's usually smaller, and in an alloy it also counts how the atoms share the space.", "Our own script averages the atoms' charges, and gives any maximum of the density on a bond between two like atoms of a non-metal or metalloid to those atoms.", "Electrons between the atoms, as in an electride, count as an atom's unless the density has a maximum there.", "The remaining notes are on the crystal's structure and ground state.", "r²SCAN+U+rVV10 can choose the wrong magnetic order, or give one to a crystal that really has none."], "caution": "The crystal's structure or ground state is in some doubt; see the notes after the results.", "structure": {"cell": {"a": 3.662, "b": 6.003, "c": 5.896, "alpha": 116.78, "beta": 98.38, "gamma": 91.62}, "sites": [["Ni", "2i", 0.22, 0.0029, 0.2531], ["Cl", "2i", 0.2119, 0.7585, 0.4772], ["O", "2i", 0.2117, 0.1813, 0.0363], ["O", "2i", 0.4771, 0.745, 1.0072]], "relaxed_in": "r²SCAN+U+rVV10 (U = 2.4 eV on Ni)", "starting_structure": "a calculated one from the Alexandria database"}, "values": {"mean_charges_e": {"Ni": 1.26, "Cl": -0.56, "O": -0.35}, "charges_of_unlike_sites_e": {"O1": -0.41, "O2": -0.29}, "mean_basin_volumes_Å3": {"Ni": 9.3, "Cl": 24.7, "O": 11.4}}, "ground_state": {"method": "r²SCAN+U+rVV10", "program": "our DFT code", "energy_above_hull_meV_per_atom": 159, "magnetic_order": "ferromagnetic", "kind_of_order_is_decided_in_this_method": false}, "notes_on_the_results": {"notes": ["The remaining notes are on the crystal's structure and ground state.", "The magnetic order is undecided, since the lowest states are too close to rank with confidence.", "The crystal's O₂ or O₃ groups have unpaired electrons, which r²SCAN+U+rVV10 spreads into a band. The superoxides of K, Rb and Cs are really insulators (Kováčik et al., 2012, arXiv:1206.1423), and this crystal may well be one too."]}, "run_times": {"this_property": ["Our DFT code, r²SCAN+U+rVV10 single point with Bader charges (8 atoms, 832 k-points, spin-polarised): 35 s on 16 vCPUs (AMD EPYC)."]}}